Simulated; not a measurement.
{"formula": "Sr2Sn3Ge", "space_group": "Pmm2", "property": "electric field gradients and quadrupole couplings", "method": {"name": "r²SCAN", "program": "dft", "known_error": "In our tests on 74 crystals, 83 quadrupole couplings of various elements lay typically 10% from the measured ones, and within 25% four times in five, though small ones can be far off."}, "notes": ["The gradients are for atoms at rest. Vzz is the tensor's principal value of largest size. A coupling is the size of eQVzz/h, for the isotope's tabulated quadrupole moment Q (Stone, IAEA, INDC(NDS)-0833, 2021). A site's number counts its element's sites in the structure's order.", "Spin–orbit coupling is left out, which can move the gradients at and beside Sn. In our tests it moved some heavy elements' by next to nothing, and Bi's in Bi₂Se₃ by over half."], "caution": "Some of these results are doubtful; see the notes after them.", "values": {"sites": {"Sr1": {"Vzz_1e21_V_per_m2": -2.28, "asymmetry": 0.95, "isotope": "87Sr", "quadrupole_coupling_size_MHz": 16.9, "highest_NQR_line_MHz": 2.59}, "Sr2": {"Vzz_1e21_V_per_m2": -2.57, "asymmetry": 0.84, "isotope": "87Sr", "quadrupole_coupling_size_MHz": 18.9, "highest_NQR_line_MHz": 2.97}, "Sn1": {"Vzz_1e21_V_per_m2": -11.1, "asymmetry": 0.97}, "Sn2": {"Vzz_1e21_V_per_m2": 12.5, "asymmetry": 0.15}, "Sn3": {"Vzz_1e21_V_per_m2": 10.9, "asymmetry": 0.1}, "Ge": {"Vzz_1e21_V_per_m2": 8.25, "asymmetry": 0.7, "Vzz_axis": "along c (towards a neighbouring Sn)", "isotope": "73Ge", "quadrupole_coupling_size_MHz": 39.1, "highest_NQR_line_MHz": 6.25}}}, "structure": {"cell": {"a": 4.43, "b": 4.637, "c": 9.209}, "sites": [["Sr", "1a", 0, 0, 0], ["Sr", "1c", 0.5, 0, 0.4724], ["Sn", "1b", 0, 0.5, 0.3081], ["Sn", "1b", 0, 0.5, 0.6396], ["Sn", "1d", 0.5, 0.5, 0.8318], ["Ge", "1d", 0.5, 0.5, 0.1358]], "relaxed_in": "r²SCAN", "starting_structure": "a calculated one from the Alexandria database"}, "ground_state": {"method": "r²SCAN", "program": "dft", "energy_above_hull_meV_per_atom": 113, "magnetic_order": "none"}, "notes_on_the_results": {"notes": ["By Löwdin's projections, Ge's p orbital along the axis of Vzz holds 0.83 electrons, and the two across it 1.02 each on average. These counts move charge from anions to cations, so they compare only between sites with like neighbours, and to about 0.03 electron. In our tests an imbalance of under 0.2 electron followed the gradient poorly.", "At Sr1, Sr2, Sn1, Sn2 and Sn3, a coarser mesh of k-points may change the gradient by up to a quarter, or by 0.04 × 10²¹ V/m² where it is small.", "Where the asymmetry is near 1, Vzz's sign and axis say little."]}, "run_times": {"this_property": ["r²SCAN single point with electric field gradients (6 atoms, 2,156 k-points): 31 s on 16 vCPUs (Intel Xeon).", "r²SCAN single point with electric field gradients (6 atoms, 990 k-points): 90 s on 4 vCPUs (Intel Xeon).", "r²SCAN single point (6 atoms, 448 k-points): 64 s on 4 vCPUs (Intel Xeon).", "Together these used 19 vCPU-minutes."]}}